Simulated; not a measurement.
{"step": "Si–H + H′₂ → Si–H′ + HH′", "site": "a dangling bond on Si, backed by two Si and one O", "place": "0.7 Å into the Si from interface 1, the upper (001) face of Si under HfSiO₄", "stack": "HfSiO₄ on Si(001)", "series": ["a molecule that takes the H off one passivated site (at H108, a dangling bond on Si, backed by two Si and one O) in a stack of HfSiO₄ on Si(001), by the molecule", "the step X–H + H′₂ → X–H′ + HH′ (X is the site's own atom), at the dangling bonds in a stack of HfSiO₄ on Si(001)"], "model": "The clean cell has 234 atoms and is 10.9 × 10.9 Å in the plane. It repeats 17 Å of Si and 16 Å of amorphous HfSiO₄, with no vacuum. The cell is a periodic stack of 17 Å of Si(001), at its own r²SCAN lattice in the plane, and 16 Å of amorphous HfSiO₄, of about 5.5 g/cm³. The channel's two faces have 24 Si–O and 4 Si–H bonds, and 2 Si–Si between their own atoms. The film has just enough oxygen to close every shell. The learned potentials NEP89 and PET-MAD melted the film and cooled it over about 160 ps, with restraints that kept the faces' chosen bonds, the layers and a small dipole, and kept it from crystallising. It was chosen from several such quenches for a clean gap and a weak field in the channel, in r²SCAN. r²SCAN made and undid 24 defects in it, to let it settle, and relaxed its atoms and its period. A real interface has many local structures, and this is only one model.", "method": "Plane-wave PAW DFT in our DFT code, with waves that fade out about a cutoff of 510 eV and end at 561, the one k-point (¼, ¼, ¼) and 0.01 eV of Gaussian smearing. A model of springs sketched routes for this step, with its possible partners and the sides from which they meet. A learned potential followed those, and proposed 3 routes. The meta-GGA r²SCAN took a single point at each one's top, and relaxed the ends of each, with all atoms free in a fixed lattice. It ran a climbing-image nudged elastic band of five inner images on 1 of them. That path dipped under an end, so it was run again from the dip. The screened hybrid HSE06 then relaxed that route's ends and band again. The values in the double range-separated hybrid HISS are single points on HSE06's structures. The values in r²SCAN+rVV10 and the GGA RPBE are single points on r²SCAN's structures. The periodic images of each stage's fitted dipole are removed by this study's own model of layered dielectrics. Every functional's start, top and end were solved with a search for lower electronic states. This is one step at one site of one model, and another mechanism can be lower. The energies have no vibrations, tunnelling or temperature.", "known_errors": "Against 10 measured activation energies of H₂'s reaction with dangling bonds and of the H's loss, with zero-point terms, HSE06 was 0.35 eV off on average (16% of their size). That missed our marks, but beat predicting no change between like cases. The others' mean misses were: HISS 0.36 eV (17%), r²SCAN 0.39 eV (18%). At the Si and Ge of a channel, its barriers counted from H₂ in the gas were on average 0.33 eV too low (21%), and its energies to free an H atom 0.48 eV too high (18%). Some of the measured barriers count from H₂ dissolved in the oxide, which could move that first error by 0.1 eV (6%) either way. Those are all in Si, SiGe, SiC or SiO₂, and no other material's, passivant's or step's energy was checked. In 162 cases drawn at random, a wider search from another seed found a top over 0.1 eV lower in r²SCAN for 11, by up to 1.05 eV (65% of its barrier). In 124 cases, VASP's r²SCAN barrier on the same structures differed by 0.01 eV on average (0.9%).", "notes": ["In r²SCAN another route's end, with the products placed otherwise, lies 0.16 eV under this one's, so the barrier from there is that much higher.", "The two paths differ in whether Hf178–H235 changes, so some of the functionals' spread may come from that."], "conventions": "The reaction energy is the end's less the start's. Each is this route's own local minimum, with the reactants or the products side by side, and their lowest form can lie well under it. Atoms keep their numbers in the clean stack, but for added ones and the site's own H, which follow those, and z runs across the layers. Each near atom is given in one periodic image, so a bond may cross the cell's edge. An IAO charge is an atom's charge in our DFT code's intrinsic atomic orbitals.", "bonds_in_HSE06": {"broken": ["Si97–H235", "H236–H237"], "formed": ["Si97–H236", "H235–H237"]}, "barrier_eV": {"HSE06": 2.07, "HISS": 2.24, "r²SCAN": 2.13, "r²SCAN+rVV10": 2.14, "RPBE": 2.02}, "reverse_barrier_eV": {"HSE06": 1.91, "HISS": 2.09, "r²SCAN": 1.96, "r²SCAN+rVV10": 1.98, "RPBE": 1.82}, "reaction_energy_eV": {"HSE06": 0.16, "HISS": 0.15, "r²SCAN": 0.16, "r²SCAN+rVV10": 0.17, "RPBE": 0.21}, "eV over the neutral passivated site alone and H₂ in the gas": {"start": {"HSE06": 0.27, "HISS": 0.23, "r²SCAN": 0.21, "r²SCAN+rVV10": 0.1, "RPBE": 0.52}, "top": {"HSE06": 2.34, "HISS": 2.47, "r²SCAN": 2.33, "r²SCAN+rVV10": 2.24, "RPBE": 2.54}, "end": {"HSE06": 0.43, "HISS": 0.38, "r²SCAN": 0.37, "r²SCAN+rVV10": 0.27, "RPBE": 0.73}}, "agreement_of_the_functionals": {"spread_of_the_barrier": "0.22 eV, or 11% of HSE06's barrier", "all_give_the_reaction_energy_one_sign": true}, "paths": {"HSE06": {"distance_along_it_angstrom": [0.0, 0.4, 2.46, 4.37, 6.01, 8.15, 8.92], "uncorrected_energy_eV": [0.0, 0.02, 1.03, 2.07, 0.35, 0.21, 0.16], "lengths_angstrom": {"Si97–H235": [1.48, 1.48, 1.48, 1.71, 2.74, 2.71, 3.14], "Si97–H236": [3.19, 2.95, 2.57, 1.69, 1.46, 1.48, 1.48], "H235–H237": [2.55, 2.5, 2.02, 1.26, 0.75, 0.75, 0.75], "H236–H237": [0.74, 0.74, 0.74, 0.91, 1.8, 2.4, 1.91]}}, "r²SCAN": {"distance_along_it_angstrom": [0.0, 0.14, 2.47, 4.29, 5.98, 8.01, 8.42], "uncorrected_energy_eV": [0.0, 0.0, 1.13, 2.13, 0.39, 0.19, 0.16], "lengths_angstrom": {"Si97–H235": [1.48, 1.48, 1.48, 1.7, 2.8, 2.92, 3.15], "Si97–H236": [3.2, 3.13, 2.62, 1.7, 1.46, 1.48, 1.48], "Hf178–H235": [3.76, 3.75, 4.06, 4.54, 3.75, 2.5, 2.45], "H235–H237": [2.56, 2.54, 1.96, 1.26, 0.75, 0.75, 0.75], "H236–H237": [0.74, 0.74, 0.74, 0.91, 1.77, 2.15, 1.94]}}}, "hydrogen's_vibrations_in_r²SCAN": {"moving_atoms_with_all_others_held": ["H235", "H236", "H237"], "harmonic_modes_per_cm": {"start": [208, 300, 305, 436, 528, 665, 780, 2222, 4350], "top": ["952i", 278, 611, 706, 1064, 1140, 1470, 1831, 2377], "end": [298, 364, 534, 555, 695, 746, 830, 2187, 4265]}, "zero_point_energy_to_add_eV": {"barrier": {"H": -0.02, "D": -0.014}, "reverse_barrier": {"H": -0.062, "D": -0.044}, "reaction_energy": {"H": 0.042, "D": 0.03}}}, "rates": {"about": "Estimates as (kT/h) exp(−barrier/kT), with any zero-point term above, and with no entropy or tunnelling. They are for atoms that already lie as at that end, so the supply of a reactant isn't in them. A barrier under 0.15 eV has none, nor has a path with no top between its ends, or an end that is held or that lies over a dip. The isotope ratio is from the harmonic partition functions of the modes above. An error of 0.1 eV is a factor of 18 at 125 °C, and of 6 at 400 °C.", "forward at 125 °C": {"log10_per_second": {"HSE06": -13.0, "HISS": -15.2, "r²SCAN": -13.8, "r²SCAN+rVV10": -13.9, "RPBE": -12.4}, "spread_in_decades": 2.8, "rate_over_that_with_D_for_every_moving_H": 2.2}, "forward at 400 °C": {"log10_per_second": {"HSE06": -2.2, "HISS": -3.5, "r²SCAN": -2.7, "r²SCAN+rVV10": -2.7, "RPBE": -1.8}, "spread_in_decades": 1.7, "rate_over_that_with_D_for_every_moving_H": 2.1}, "reverse at 125 °C": {"log10_per_second": {"HSE06": -10.5, "HISS": -12.8, "r²SCAN": -11.1, "r²SCAN+rVV10": -11.4, "RPBE": -9.3}, "spread_in_decades": 3.5, "rate_over_that_with_D_for_every_moving_H": 2.5}, "reverse at 400 °C": {"log10_per_second": {"HSE06": -0.7, "HISS": -2.0, "r²SCAN": -1.1, "r²SCAN+rVV10": -1.2, "RPBE": 0.0}, "spread_in_decades": 2.0, "rate_over_that_with_D_for_every_moving_H": 2.1}}, "electrons_in_HSE06": {"gap of Si, eV": 1.13, "start": {"iao_charges": {"H235": -0.12, "H236": -0.04, "H237": 0.04, "Si97": 0.65}}, "top": {"iao_charges": {"H235": -0.25, "H236": -0.03, "H237": 0.15, "Si97": 0.7}}, "end": {"iao_charges": {"H235": 0.0, "H236": -0.12, "H237": 0.04, "Si97": 0.66}}}, "ends_in_HSE06": {"start": [{"atom": "H235", "bonds_angstrom": {"Si97": 1.477}}, {"atom": "H236", "bonds_angstrom": {"H237": 0.744}}, {"atom": "H237", "bonds_angstrom": {"H236": 0.744}}, {"atom": "Si97", "bonds_angstrom": {"H235": 1.477, "O107": 1.665, "Si91": 2.314, "Si94": 2.32}, "bond_angles_degrees": [106.7, 106.7, 108.1, 109.1, 111.4, 114.6]}], "end": [{"atom": "H235", "bonds_angstrom": {"H237": 0.751}}, {"atom": "H236", "bonds_angstrom": {"Si97": 1.479}}, {"atom": "H237", "bonds_angstrom": {"H235": 0.751}}, {"atom": "Si97", "bonds_angstrom": {"H236": 1.479, "O107": 1.663, "Si94": 2.306, "Si91": 2.329}, "bond_angles_degrees": [107.1, 107.3, 108.2, 108.4, 111.0, 114.6]}]}, "near_atoms_in_HSE06_angstrom": {"start": {"H237": [-2.03, 0.29, 1.01], "H236": [-1.65, -0.04, 0.46], "H235": [0.4, 0.19, 0.27], "Si97": [1.1, 0.97, -0.78], "O107": [2.12, 2.05, -0.03], "O170": [0.21, -1.52, 2.42], "O223": [0.85, 1.26, 2.49], "Si94": [-0.39, 2.22, -2.04], "Si91": [2.37, -0.55, -1.99], "O113": [-1.5, 2.88, 0.78], "Si138": [0.95, -0.23, 3.15], "O115": [-2.07, -2.61, 1.14], "Si104": [-2.38, -2.59, -0.48], "Si95": [-3.2, -0.64, -1.68], "Hf214": [-0.87, 2.56, 2.63], "Si96": [-0.61, -3.28, -1.94], "Si83": [0.87, -1.93, -3.2], "O111": [3.26, -1.88, 0.91], "O154": [-2.22, 1.24, 3.0], "Hf178": [1.77, -2.92, 1.95], "O192": [2.45, -0.85, 2.96], "O110": [1.49, -3.91, 0.32], "Si100": [3.93, -1.57, -0.54], "Si98": [3.21, 3.24, -0.48], "O185": [-2.12, -1.09, 3.91], "O112": [-4.35, 1.6, 0.76], "Si99": [0.7, -4.79, -0.78], "Si101": [-4.8, 0.68, -0.53], "Si156": [-3.09, 0.29, 4.12], "O133": [-4.51, 0.46, 3.13], "Si219": [-4.92, 1.8, 2.26]}, "top, those over 0.1 Å from the start": {"H237": [0.0, 0.0, 0.0], "H236": [0.48, 0.5, 0.59], "H235": [-0.24, -0.31, -1.2], "Si97": [0.96, 0.89, -0.99], "O107": [2.02, 1.97, -0.26], "Si94": [-0.48, 2.28, -2.11], "Si98": [3.12, 3.17, -0.52]}, "end, those over 0.1 Å from the start": {"H237": [0.47, -1.52, 0.29], "H236": [0.23, 0.38, 0.26], "H235": [0.77, -2.03, -0.17], "O110": [1.57, -4.09, 0.38]}}, "run_times": ["r²SCAN relaxation in our DFT code (234 atoms): 97 s on 16 vCPUs (AMD EPYC).", "r²SCAN single point with a search for lower states in our DFT code, 4 runs (234 to 236 atoms): 191 to 757 s each on 16 vCPUs (AMD EPYC, Intel Xeon, Intel Xeon Platinum 8488C).", "sketches of the reaction's routes from a model of springs: 5 s on 2 vCPUs (AMD EPYC).", "searches for saddles and their ends with a learned potential, and not DFT (236 atoms): 83 s on one shared H100.", "r²SCAN single point in our DFT code, 3 runs (236 atoms): 44 to 98 s each on 16 vCPUs (AMD EPYC, Intel Xeon).", "r²SCAN relaxation of a reaction's end in our DFT code, 8 runs (236 atoms): 91 to 239 s each on 16 vCPUs (AMD EPYC, AMD EPYC 9755, Intel Xeon).", "r²SCAN elastic band in our DFT code, 2 runs (236 atoms): 1,168 to 1,730 s each on 16 vCPUs (AMD EPYC).", "HSE06 relaxation in our DFT code (234 atoms): 419 s on 16 vCPUs (AMD EPYC).", "HSE06 single point with a search for lower states in our DFT code (234 atoms): 46 s on one H200.", "HSE06 relaxation of a reaction's end in our DFT code, 2 runs (236 atoms): 430 to 530 s each on 16 vCPUs (AMD EPYC, AMD EPYC 9755).", "HSE06 elastic band in our DFT code (236 atoms): 6,082 s on 32 vCPUs (Intel Xeon).", "HSE06 single point with a search for lower states in our DFT code, 3 runs (236 atoms): 890 to 1,224 s each on 32 vCPUs (AMD EPYC, Intel Xeon).", "HISS single point with a search for lower states in our DFT code, 3 runs (236 atoms): 1,446 to 1,871 s each on 32 vCPUs (AMD EPYC, Intel Xeon).", "HISS single point with a search for lower states in our DFT code (234 atoms): 94 s on one H100.", "RPBE single point with a search for lower states in our DFT code, 4 runs (234 to 236 atoms): 107 to 203 s each on 16 vCPUs (AMD EPYC, Intel Xeon).", "r²SCAN+rVV10 single point with a search for lower states in our DFT code, 4 runs (234 to 236 atoms): 145 to 341 s each on 16 vCPUs (AMD EPYC, Intel Xeon).", "r²SCAN displacements of hydrogen in our DFT code, 3 runs (236 atoms): 620 to 836 s each on 16 vCPUs (AMD EPYC, Intel Xeon, Intel Xeon 6975P-C)."]}